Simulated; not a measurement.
{"formula": "Y2Ru", "space_group": "I4/mcm", "property": "orbital make-up of the electronic states", "method": {"name": "r²SCAN, with Löwdin's projections of the states", "program": "our DFT code", "known_error": "In our tests on 61 crystals, our DFT code and VASP agreed within 0.05 eV on a centre and 1 point on a share nine times in ten, but another choice of orbitals often changes a share by 10 to 60% of itself, and typically moves a centre by 0.1 eV, or by 0.3 for an early metal's d and 0.7 for a metal's p."}, "notes": ["Our DFT code projects the states on free atoms' orbitals, made orthogonal by Löwdin's method, and our own script averages over energy, so counts and shares are approximate.", "A shell's centre is the mean energy of the middle 80% of its filled states, over all its element's atoms, and its marks are the means around their 10% and 90% points. Its count includes its share of the bonds, so a formally empty shell has one too.", "Energies are from the Fermi level, and states are counted down to −12 eV, or −17 for Y 4d. A shell may have gaps between its marks, so its centre is a mean and needn't be a level. Weight in a distant band can pull a mark far out, and the centre too.", "Densities of states are of both spins, and are converged to about 5%, except beside narrow peaks and in dips. Those at the Fermi level are averaged over about 0.1 eV, so beside a steep edge they take in its tail.", "The rest of the states lies in shells that aren't named, such as most elements' outer s, or in no orbital, as between the atoms. Most metals' empty p shells aren't projected on, so their neighbours' counts and shares take in part of that weight.", "The d shell of Y is wide enough to take in part of the neighbours' states, so its weight in the filled states and at the Fermi level can be too high."], "structure": {"cell": {"a": 6.782, "c": 6.372}, "sites": [["Y", "8h", 0.1837, 0.6837, 0], ["Ru", "4a", 0, 0, 0.25]], "relaxed_in": "r²SCAN", "starting_structure": "a calculated one from the Alexandria database"}, "values": {"filled_shells": {"Y 4d": {"electrons_per_atom": 1.9, "centre_eV": -1.79, "lower_mark_eV": -2.9, "upper_mark_eV": -0.5}, "Ru 4d": {"electrons_per_atom": 7.6, "centre_eV": -1.85, "lower_mark_eV": -2.8, "upper_mark_eV": -0.9}}, "states_at_the_fermi_level_per_eV_per_atom": 0.62, "mean_states_per_eV_per_atom_in_ranges_from_the_fermi_level": {"−1.5 to 0 eV": 1.02, "−0.3 to 0 eV": 0.47, "0 to 0.3 eV": 1.06, "0 to 1.5 eV": 0.96}, "shares_at_the_fermi_level_percent": {"Y 4d": 66, "Ru 4d": 17, "the rest": 17}, "states_at_the_fermi_level_per_eV_per_atom_of_its_element": {"Y 4d": 0.62, "Ru 4d": 0.31}}, "ground_state": {"method": "r²SCAN", "program": "our DFT code", "energy_above_hull_meV_per_atom": 30, "magnetic_order": "none"}, "notes_on_the_results": {"notes": ["Within 1.5 eV of the Fermi level the density of states, per eV and atom and averaged over about 0.1 eV, is highest (1.61) at −1.00 eV. Within 1.5 eV of the Fermi level it is lowest (0.47) at −0.15 eV."]}, "run_times": {"this_property": ["Our DFT code, r²SCAN single point with density of states (6 atoms, 8×8×8 k-mesh, 14×14×14 k-mesh for the density of states): 12 s on 16 vCPUs (AMD EPYC)."]}}